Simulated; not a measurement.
{"formula": "ZnTi(BO3)2", "space_group": "P2_1/c", "property": "point defect", "of": {"defect": "Si on B's site"}, "method": {"name": "r²SCAN supercell at one k-point, searched from several starting structures in PBEsol, corrected for its size, and set against HSE06's band edges", "program": "VASP 6.6.1, with our DFT code for the band edges and the permittivity, and pydefect 0.10.1 for the correction"}, "notes": ["Charges from +1 to −1 were calculated, in a supercell of 120 atoms whose images lie 10.5 Å apart. There, at one mean-value k-point, away from Γ, VASP relaxed ten defect structures with PBEsol, and then, with r²SCAN, the best at each charge that the defect held. A relaxation stops, often at its first step in the second functional, once it is predicted to gain under 4 meV more in the first or 8 meV in the second, and that gain is counted. One that runs out of steps may have up to 50 meV left. The size correction (after Kumagai and Oba) uses a static permittivity of 17 to 26 by axis.", "Only the nearest neighbours are listed, so longer bonds may be left out. In such a compound of Ti, HSE06's gap may be too wide as well as too narrow, and the levels' depths err with it. The edges' error also passes into the formation energies of charged states, and of those with a shallow or localised carrier.", "The remaining notes are on the crystal's structure and ground state.", "In a wide-gap oxide of Ti, V, Nb, Ta, Mo or W, the gap in r²SCAN is typically 0 to 15% below the measured edge of absorption, by our tests."], "caution": "Some of these results are doubtful; see the notes after them.", "values": {"host_band_gap_eV": 4.38, "stable_charges": [1, 0], "further_charges_may_be_stable": true, "transition_levels": [{"charges": "+1/0", "above_valence_band_eV": 3.34, "below_conduction_band_eV": 1.05, "kind": "electron localised at the defect"}], "formation_energy_with_fermi_level_at_valence_band_top_eV": {"+1": -2.34, "0": 0.99}, "formation_energy_with_fermi_level_in_mid_gap_eV": -0.15, "growth_for_these_energies": {"favours_the_defect": "most", "chemical_potentials_from_elements_at_0_K_eV": {"Si": -1.76, "B": -0.94}, "in_equilibrium_with": ["the phases into which the crystal would decompose, in its place", "elemental Zn", "solid Zn₄B₆O₁₃ from the Materials Project", "solid ZnB₄O₇ from the Materials Project", "solid SiO₂ from the Materials Project"]}, "unpaired_electrons": {"+1": 0, "0": 1}, "capture_of_a_carrier": {"charge_before": 0, "captures": "hole", "zero_phonon_line_eV": 3.34, "relaxation_energy_eV": 0.83, "mean_phonon_energy_meV": 99, "huang_rhys_factor": 8.3, "classical_barrier_to_nonradiative_capture_eV": 1.9, "emission_peak_if_radiative_eV": 2.51, "emission_width_at_300_K_eV": 0.69}}, "structure": {"cell": {"a": 4.433, "b": 5.65, "c": 8.614, "beta": 119.54}, "sites": [["Zn", "2a", 0, 0, 0], ["Ti", "2d", 0.5, 0, 0.5], ["B", "4e", 0.2483, 0.1294, 0.7472], ["O", "4e", 0.0642, 0.6735, 0.904], ["O", "4e", 0.2742, 0.1959, 0.9081], ["O", "4e", 0.4766, 0.5385, 0.7628]], "relaxed_in": "r²SCAN", "starting_structure": "a calculated one from the Open Quantum Materials Database"}, "ground_state": {"method": "r²SCAN", "program": "our DFT code", "energy_above_hull_meV_per_atom": 72, "magnetic_order": "none"}, "notes_on_the_results": {"notes": ["Aligned by the mean electrostatic potential, HSE06's valence-band top lies 0.83 eV below r²SCAN's, and its conduction-band bottom 0.56 eV above r²SCAN's, whose gap is 2.99 eV with the supercell's settings. Unless it is said below, a deep level stays put while those edges move, so its depth changes by that edge's shift.", "At the level (+1/0) the electron is localised on a single Ti (one with 6 O neighbours). Its energy is taken from the orbital that it fills, in the distorted cell with that orbital empty, since r²SCAN would spread it out, and moves with the conduction-band bottom from r²SCAN to HSE06. It isn't known whether the defect can turn negative, since no starting structure put a second electron into the first one's distortion.", "At a charge of +1, it has 4 O at 1.59 to 1.70 Å, where B had 3 O at 1.38 Å, and lies 0.5 Å off the site. At a charge of 0 the defect has the localised electron. 88% of its orbital is on one Ti. The Ti's 6 bonds to O, of 1.87 to 2.28 Å, change by between −0.02 and +0.12 Å.", "These energies put the crystal 72 meV per atom above its competing phases of other formulas, so it is taken as level with them, which narrows the chemical potentials' range or fixes them.", "At a charge of 0 the defect can capture a hole from the valence-band top, which frees 3.34 eV. The atoms then move, by 1.4 amu^½ Å in mass-weighted distance, and give 0.83 eV to phonons, so the emission peaks at 2.51 eV. Of that relaxation, 0.31 eV is the correction for the cell's size, mostly for the ions' polarisation beyond it. The motion and its forces are only those within the cell. By the forces that set off that motion, the phonons' mean energy is 99 meV, and so the Huang–Rhys factor is 8.3. That makes the band 0.68 eV wide at half its height in the cold, and 0.69 eV at 300 K. The two states' parabolas cross 1.9 eV up, which is the classical barrier to capture without light. Any error in HSE06's gap passes into these energies. Stiff modes rule the phonons' mean energy, so the Huang–Rhys factor is a lower bound. The hole is taken from its band's edge, though by this method it first traps itself in this crystal, by 0.75 eV, which would lower the zero-phonon line by as much. In our tests in GaN, this method's emission peaks were 0.15 to 0.9 eV too low.", "At a charge of −1 the extra electrons spread widely from each of the search's usual starting structures that settled in PBEsol, whose conduction band lies too low. So four distorted starting structures were relaxed again at a k-point where that band lies 0.05 eV higher. None gave a settled structure with those electrons localised in the gap. A DX centre isn't ruled out.", "By this method an electron also traps itself in the perfect crystal, by 0.74 eV, so no more than the rest of its depth binds it to the defect.", "O₂ is taken as no richer than at 1000 K and 1 bar, and all else is at 0 K. With the Fermi level less than 2.34 eV above the valence-band top its energy is below zero, so it would form until it had pushed the Fermi level back. No growth is in equilibrium with so unstable a crystal. Its own atoms' chemical potentials are on average 0.07 eV higher than those that are used, and one element's may be many times that, which would shift the formation energies, but not the levels."], "on_the_method": {"known_error": "Twenty donors' levels were 0.15 eV from measured ones on average, but the seven deeper than 0.1 eV were 0.4 off and the worst 1.4; formation energies were 0.5 eV off for Schottky and Frenkel pairs, nearly all in halides, and a like calculation of neutral oxygen vacancies was 0.8 eV off."}}, "run_times": {"this_property": ["Our DFT code, r²SCAN single point (20 atoms, 48 k-points): 5 s on 4 vCPUs (AMD EPYC).", "Our DFT code, HSE06 single point with band energies (20 atoms, 36 k-points, bands at 5 k-points): 2.6 min on 16 vCPUs (Intel Xeon).", "Our DFT code, r²SCAN single point with band energies (20 atoms, 96 k-points, bands at 4 k-points): 15 s on 4 vCPUs (Intel Xeon).", "Our DFT code, r²SCAN DFPT Γ-point phonons, permittivity and Born charges with their ground state (20 atoms, 48 k-points, further k-points of its own for the field's response): 46 s on 16 vCPUs (Intel Xeon).", "pydefect, finite-size charge corrections, 16 runs: 2 to 4 s each on 4 vCPUs (AMD EPYC), summing to 41 s.", "Its runs, timed or not, include those on the perfect crystal, and any on an element, but not those behind its hull of competing phases."]}}